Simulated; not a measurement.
{"property": "cleavage", "host": "TiC", "host_structure": "rock-salt", "plane": "(1 1 0)", "series": ["The cleavage of rock-salt TiC", "The cleavage of rock-salt crystals on (1 1 0)"], "definition": "The work of separation is the energy to part the crystal at a cut, per unit area, and so is the sum of the two new faces' energies. The rigid one moves the two sides apart with no atom relaxed, and the traction is its slope with the opening. The cut is the one with the lowest relaxed work that was found in the plane's own cell, and the lowest work also counts any wider cell that was searched. Griffith's toughness is the stress intensity at which a sharp mode-I crack on this plane releases the lowest work, by anisotropic elasticity in plane strain. It is given as a range over the directions of the crack's front. It leaves out lattice trapping and plastic flow, so a ductile metal's real toughness is far higher. The z axis is the plane's normal, so a slab's upper face is (1 1 0).", "method": "r²SCAN in VASP 6.6.1 (a patched build), on 20 atoms that are 15.3 Å thick, in a cell of 3.06 × 4.33 Å, with about 12.5 Å of vacuum once they're apart. The learned potential PET-MAD ranked 3 cuts of the plane's own cell, and searched the lowest for other forms, in 148 relaxations from shakes and bursts of heat. It searched 3 doubled cells likewise, for reconstructions and stepped cuts, in 950 more. r²SCAN then relaxed the starts that are listed, and every value and structure here is DFT's. No atom was added or removed, and a reconstruction of a longer period would be missed. Proposed forms in which a layer peels off were left out, since in a metastable crystal they begin another phase. So were clean faces on which the search's heat or hard shakes had put an atom on another element's site, or sunk one metal below another, which takes diffusion. The slab's middle, with 4 of its atoms, was held as in the crystal. The rest was relaxed on 64 k-points, and the energy is on 162 k-points, with Methfessel–Paxton smearing of 0.2 eV and, where its faces differ, a dipole correction. A relaxation had that only if the slab has a gap and its two vacuum levels differ by over 1 eV. The closed cell has the same points in the plane, and its cut was opened by lengthening its third vector, with fewer points along that as it opens, which can move the curve's tail by up to 3% of the work. All values are from plane waves to 600 eV and the PAW datasets Ti_sv_GW and C_GW_new. Stresses were corrected for the basis's Pulay stress. Moments, parallel on each face, were tried on any d elements among the atoms that lose bonds, and then also on any C or N that loses about three or more. A magnetic state is given if it's over 4 meV lower, so where moments are just setting in, a traction can be too high by a few per cent of the peak. PBEsol, RPBE and r²SCAN+rVV10 repeated the key energies, and the traction at r²SCAN's peak, as single points on its structures, strained to their own lattices, but for r²SCAN+rVV10, which is on r²SCAN's. The other functionals had the starting moments of r²SCAN's magnetic states, and tried no others. Bader's charges are from critic2. Neighbours are listed out to 2.64 Å, or to 1.22 times the nearest one's distance if that is more, and gaps are those on the k-mesh. There is no spin–orbit coupling, zero-point motion or temperature.", "known_errors": "The main method missed its check against published measurements, most of them taken from abstracts or at second hand: Griffith's toughness was off by 64% (1.3 MPa√m) at the median of 12 measured planes of metallic crystals, and too low in 9, as plastic flow adds to the real one, and the order was right in 60% of the pairs whose measurements differ by over 30%. The plane of lowest toughness was one that is seen to cleave most readily in 36 of 47 crystals. In a sample of planes, a finer k-mesh or a thicker slab moved the work by under 1%, but by 3% where a face reconstructs deeply. Single points in a second code, our DFT code, on the same structures gave most works within 2%, and all within about 4%. With dispersion a slab still attracts its images: twice the vacuum raised such functionals' works by up to 0.013 J/m², which is 3% of a layered crystal's. A harder search of the wider cells was then added wherever a wider form competes, except in metallic elements, but such a plane may have a still lower one. The traction is that of the cut of the lowest rigid work, and on the learned potential another cut's peak is over 10% lower in 4% of planes.", "rigid_work_of_separation_J_per_m2": {"r2SCAN": 8.48, "PBEsol": 8.57, "RPBE": 7.32, "r2SCAN+rVV10": 9.07}, "relaxed_work_of_separation_J_per_m2": {"r2SCAN": 7.81, "PBEsol": 8.02, "RPBE": 6.7, "r2SCAN+rVV10": 8.41}, "relaxed_work_of_separation_in_a_wider_cell_J_per_m2": {"r2SCAN": 5.67, "PBEsol": 6.0, "RPBE": 4.7, "r2SCAN+rVV10": 6.31}, "agreement_on_the_lowest_work": "The methods span 1.61 J/m², or 28% of their mean size.", "peak_traction_GPa": {"r2SCAN": 54.2, "PBEsol": 55.2, "RPBE": 48.1, "r2SCAN+rVV10": 55.7}, "agreement_on_the_traction": "The methods span 7.6 GPa, or 14% of their mean size.", "opening_at_the_peak_r2SCAN_ang": 0.6, "Griffith_toughness_r2SCAN_MPa_sqrt_m": [1.65, 1.67], "stiffness_along_the_normal_r2SCAN_GPa": 519, "cut": {"bonds_broken_in_the_cell": "4 Ti–C of 2.16 Å", "outermost_atoms": "1 Ti + 1 C on both faces", "gap_between_its_atomic_planes_ang": 1.53, "bonds_broken_per_nm2": 30.2, "rigid_work_per_broken_bond_r2SCAN_eV": 1.75}, "perfect_crystal_r2SCAN": {"space_group": "Fm-3m (225)", "conventional_cell_to_which_the_indices_refer": {"a_ang": 4.327}, "atoms": [{"element": "Ti", "neighbours_ang": "6 C at 2.164", "bader_charge_e": 1.78}, {"element": "C", "neighbours_ang": "6 Ti at 2.164", "bader_charge_e": -1.78}]}, "rigid_opening_r2SCAN": {"columns": ["opening_ang", "energy_J_per_m2", "traction_GPa"], "rows": ["0 | 0.0 | 0.02", "0.15 | 0.237 | 28.9", "0.3 | 0.809 | 45.3", "0.45 | 1.556 | 52.7", "0.6 | 2.366 | 54.2", "0.8 | 3.427 | 51.1", "1.05 | 4.616 | 43.4", "1.4 | 5.928 | 31.3", "1.9 | 7.129 | 17.6", "2.6 | 7.947 | 7.06", "3.6 | 8.345 | 1.81", "apart | 8.484 | –"]}, "starts_on_the_coarser_mesh_r2SCAN": [{"start": "the rigid cut", "work_J_per_m2": 7.81, "ended": "as the one given"}, {"start": "the rigid cut", "cut": {"bonds_broken_in_the_cell": "6 Ti–C of 2.16 Å", "outermost_atoms": "1 Ti on the upper face and 1 C on the lower", "shape": "it shares one atomic plane's atoms between the sides"}, "work_J_per_m2": 13.95}, {"start": "the rigid cut", "cut": {"bonds_broken_in_the_cell": "6 Ti–C of 2.16 Å", "outermost_atoms": "1 C on the upper face and 1 Ti on the lower", "shape": "it shares one atomic plane's atoms between the sides"}, "work_J_per_m2": 13.95}, {"start": "the potential's lowest", "cut": {"bonds_broken_in_the_cell": "6 Ti–C of 2.16 Å", "outermost_atoms": "1 Ti on the upper face and 1 C on the lower", "shape": "it shares one atomic plane's atoms between the sides"}, "work_J_per_m2": 8.31}, {"start": "the potential's lowest", "cut": {"bonds_broken_in_the_cell": "6 Ti–C of 2.16 Å", "outermost_atoms": "1 Ti on the upper face and 1 C on the lower", "shape": "it shares one atomic plane's atoms between the sides"}, "work_J_per_m2": 8.31}, {"start": "a shake of the best", "work_J_per_m2": 7.81}, {"start": "the potential's lowest", "cells": 2, "cut": "another, which is stepped", "work_J_per_m2": 5.67, "ended": "as the one given"}, {"start": "the potential's lowest", "cells": 2, "cut": "another, which is stepped", "work_J_per_m2": 6.3}], "relaxed_slab_r2SCAN": {"work_function_eV": 3.95, "outermost_atoms_of_either_face": [{"element": "C", "depth_ang": 0.0, "moved_outwards_ang": -0.01, "moved_sideways_ang": 0.0, "neighbours_ang": "2 Ti at 2.134, 2 Ti at 2.168", "bader_charge_e": -1.56}, {"element": "Ti", "depth_ang": 0.13, "moved_outwards_ang": -0.14, "moved_sideways_ang": 0.0, "neighbours_ang": "2 C at 2.025, 2 C at 2.168", "bader_charge_e": 1.66}, {"element": "C", "depth_ang": 1.46, "moved_outwards_ang": 0.06, "moved_sideways_ang": 0.0, "neighbours_ang": "2 Ti at 2.025, 2 Ti at 2.164, 2 Ti at 2.240", "bader_charge_e": -1.82}, {"element": "Ti", "depth_ang": 1.49, "moved_outwards_ang": 0.03, "moved_sideways_ang": 0.0, "neighbours_ang": "2 C at 2.134, 2 C at 2.164, 2 C at 2.185", "bader_charge_e": 1.76}], "structure": {"cell_ang": [[3.06, 0.0, 0.0], [0.0, 4.327, 0.0], [0.0, 0.0, 26.3]], "atoms_ang": ["Ti 3.060 4.327 6.394", "C 0.000 -2.164 6.261", "Ti 4.590 6.491 7.749", "C 1.530 0.000 7.721", "Ti 6.120 8.655 9.357", "C 3.060 2.164 9.308", "Ti 7.650 10.818 10.839", "C 4.590 4.327 10.821", "Ti 9.180 12.982 12.370", "C 6.120 6.491 12.370", "Ti 10.710 15.146 13.900", "C 7.650 8.655 13.900", "Ti 12.240 17.310 15.431", "C 9.180 10.818 15.448", "Ti 13.770 19.473 16.912", "C 10.710 12.982 16.961", "Ti 15.300 21.637 18.521", "C 12.240 15.146 18.549", "Ti 16.830 23.801 19.876", "C 13.770 17.310 20.009"]}}, "slab_in_the_wider_cell_r2SCAN": {"cell": "4.33 × 6.12 Å", "sort": "a stepped cut, which shares the atoms otherwise between the sides", "work_function_eV": 4.18, "outermost_atoms_of_either_face": [{"element": "C", "depth_ang": 0.0, "neighbours_ang": "2 Ti at 2.048, 2 Ti at 2.164", "bader_charge_e": -1.66}, {"element": "Ti", "depth_ang": 0.05, "neighbours_ang": "2 C at 1.984, 2 C at 2.164", "bader_charge_e": 1.69}, {"element": "C", "depth_ang": 1.37, "neighbours_ang": "1 Ti at 1.984, 1 Ti at 2.153, 2 Ti at 2.167, 1 Ti at 2.211", "bader_charge_e": -1.68}, {"element": "Ti", "depth_ang": 1.46, "neighbours_ang": "1 C at 2.048, 1 C at 2.061, 1 C at 2.136, 2 C at 2.167", "bader_charge_e": 1.73}], "structure": {"cell_ang": [[0.0, 4.327, 0.0], [-6.12, 0.0, 0.0], [0.0, 0.0, 27.8]], "atoms_ang": ["Ti 3.060 -4.328 6.436", "C 1.572 -4.328 7.749", "Ti 7.747 -6.492 7.846", "C 3.060 -2.164 6.383", "Ti 4.493 -6.492 7.846", "C 3.060 -6.492 9.327", "Ti 9.180 -8.655 9.385", "C 4.547 -4.328 7.749", "Ti 6.120 -8.655 9.219", "C 4.589 -8.655 10.835", "Ti 10.719 -10.819 10.858", "C 6.120 -6.492 9.229", "Ti 7.640 -10.819 10.858", "C 6.120 -10.819 12.369", "Ti 12.240 -12.983 12.369", "C 7.650 -8.655 10.835", "Ti 9.180 -12.983 12.369", "C 7.650 -12.983 13.899", "Ti 13.770 -15.146 13.899", "C 9.180 -10.819 12.369", "Ti 10.710 -15.146 13.899", "C 9.180 -15.146 15.429", "Ti 15.299 -17.310 15.429", "C 10.710 -12.983 13.899", "Ti 12.240 -17.310 15.429", "C 10.709 -17.310 16.964", "Ti 16.839 -19.474 16.940", "C 12.240 -15.146 15.429", "Ti 13.760 -19.474 16.940", "C 12.240 -19.474 18.569", "Ti 18.359 -21.638 18.580", "C 13.770 -17.310 16.964", "Ti 15.299 -21.638 18.414", "C 13.812 -21.638 20.050", "Ti 19.986 -23.801 19.953", "C 15.299 -19.474 18.472", "Ti 16.732 -23.801 19.953", "C 15.299 -23.801 21.416", "Ti 21.419 -25.965 21.363", "C 16.787 -21.638 20.050"]}}, "run_times": ["r²SCAN relaxation of the crystal, in VASP (2 atoms): 148 s on 16 vCPUs (AMD EPYC).", "a search of cuts and their faces on the learned potential PET-MAD (20 atoms): 322 s on 16 vCPUs (Intel Xeon).", "r²SCAN relaxation of a slab, in VASP, 5 runs (20 atoms): 1,300 to 5,714 s each on 16 vCPUs (AMD EPYC).", "r²SCAN trial of moments, in VASP (20 atoms): 954 s on 16 vCPUs (AMD EPYC).", "r²SCAN relaxation of a slab, from a shake, in VASP (20 atoms): 1,990 s on 16 vCPUs (AMD EPYC).", "r²SCAN single point of a slab, in VASP, 5 runs (20 atoms): 476 to 2,544 s each on 16 vCPUs (AMD EPYC, Intel Xeon).", "r²SCAN single point of the closed cell, in VASP (20 atoms): 976 s on 16 vCPUs (AMD EPYC).", "r²SCAN single point of a partly opened cut, in VASP, 10 runs (20 atoms): 795 to 1,208 s each on 16 vCPUs (AMD EPYC, Intel Xeon).", "PBEsol relaxation of the crystal, in VASP (2 atoms): 21 s on 16 vCPUs (AMD EPYC).", "PBEsol single point of the closed cell, in VASP (20 atoms): 424 s on 16 vCPUs (AMD EPYC).", "PBEsol single point of a slab, in VASP, 2 runs (20 atoms): 390 to 459 s each on 16 vCPUs (AMD EPYC).", "PBEsol single point of a partly opened cut, in VASP (20 atoms): 462 s on 16 vCPUs (AMD EPYC).", "RPBE relaxation of the crystal, in VASP (2 atoms): 31 s on 16 vCPUs (AMD EPYC).", "RPBE single point of the closed cell, in VASP (20 atoms): 291 s on 16 vCPUs (AMD EPYC).", "RPBE single point of a slab, in VASP, 2 runs (20 atoms): 663 to 681 s each on 16 vCPUs (AMD EPYC).", "RPBE single point of a partly opened cut, in VASP (20 atoms): 543 s on 16 vCPUs (AMD EPYC).", "r²SCAN+rVV10 single point of the closed cell, in VASP (20 atoms): 755 s on 16 vCPUs (AMD EPYC).", "r²SCAN+rVV10 single point of a slab, in VASP, 2 runs (20 atoms): 1,095 to 1,272 s each on 16 vCPUs (AMD EPYC).", "r²SCAN+rVV10 single point of a partly opened cut, in VASP (20 atoms): 1,121 s on 16 vCPUs (AMD EPYC).", "a search of faces in a wider cell on the learned potential PET-MAD, 6 runs (40 atoms): 326 to 878 s each on 16 vCPUs (AMD EPYC).", "r²SCAN relaxation of a slab, in VASP, 4 runs (40 atoms): 830 to 2,971 s each on 32 vCPUs (AMD EPYC, Intel Xeon).", "r²SCAN trial of moments, in VASP (40 atoms): 1,985 s on 32 vCPUs (AMD EPYC).", "r²SCAN single point of a slab, in VASP, 2 runs (40 atoms): 1,846 to 1,944 s each on 32 vCPUs (AMD EPYC).", "PBEsol single point of a slab, in VASP, 2 runs (40 atoms): 1,142 to 1,315 s each on 32 vCPUs (AMD EPYC).", "RPBE single point of a slab, in VASP, 2 runs (40 atoms): 1,217 to 1,265 s each on 32 vCPUs (AMD EPYC).", "r²SCAN+rVV10 single point of a slab, in VASP, 2 runs (40 atoms): 2,131 to 2,137 s each on 32 vCPUs (AMD EPYC).", "r²SCAN phonons and stiffness of the unstrained crystal, in VASP (32 atoms): 1,175 s on 32 vCPUs (Intel Xeon)."]}